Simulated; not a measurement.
{"formula": "Tl2Mn3Cl8", "space_group": "C2/m", "property": "Bader charges", "method": {"name": "r²SCAN+U+rVV10 (U = 1.7 eV on Mn), with Bader's analysis of the density", "program": "our DFT code", "known_error": "In our tests on over 100 crystals, our DFT code's and VASP's mean charges of an element differed by 0.01 e in the median, and by about 0.3 e at most, in perchlorates, where our DFT code's match a calculation with all the electrons."}, "notes": ["A Bader charge is not an oxidation state: in a salt it's usually smaller, and in an alloy it also counts how the atoms share the space.", "Our own script averages the atoms' charges, and gives any maximum of the density on a bond between two like atoms of a non-metal or metalloid to those atoms.", "The values leave out spin–orbit coupling.", "The remaining notes are on the crystal's structure and ground state.", "In our tests on five chlorides and bromides, the gap in r²SCAN with a U was up to 1.5 eV too narrow.", "With spin–orbit coupling a gap in r²SCAN+U+rVV10 is usually too narrow, so it needn't be nearer the real one than the gap without.", "r²SCAN+U+rVV10 can choose the wrong magnetic order, or give one to a crystal that really has none."], "values": {"mean_charges_e": {"Tl": 0.77, "Mn": 1.46, "Cl": -0.74}, "mean_basin_volumes_Å3": {"Tl": 32.8, "Mn": 11.4, "Cl": 30.3}}, "structure": {"cell": {"a": 15.258, "b": 7.496, "c": 6.521, "beta": 107.13}, "sites": [["Tl", "4i", 0.2649, 0, 0.8342], ["Mn", "2a", 0, 0, 0], ["Mn", "4h", 0, 0.2605, 0.5], ["Cl", "4i", 0.0962, 0, 0.3976], ["Cl", "4i", 0.394, 0, 0.5497], ["Cl", "8j", 0.0938, 0.2355, 0.8888]], "relaxed_in": "r²SCAN+U+rVV10 (U = 1.7 eV on Mn)", "starting_structure": "a calculated one from the Alexandria database"}, "ground_state": {"method": "r²SCAN+U+rVV10", "program": "our DFT code", "energy_above_hull_meV_per_atom": 40, "magnetic_order": "antiferromagnetic"}, "notes_on_the_results": {"notes": ["The basins leave out 4% of the cell, where the density is under 0.001 electrons per bohr³."]}, "run_times": {"this_property": ["Our DFT code, r²SCAN+U+rVV10 single point with Bader charges (26 atoms, 64 k-points, spin-polarised): 2.0 min on 16 vCPUs (Intel Xeon)."]}}